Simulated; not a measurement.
{"formula": "CaAuInGa", "space_group": "Cmc2_1", "property": "electric field gradients and quadrupole couplings", "method": {"name": "r²SCAN", "program": "dft", "known_error": "These runs use's own PAW data, which differ from the ground state's."}, "notes": ["The gradients are for atoms at rest. Vzz is the tensor's principal value of largest size. A coupling is the size of eQVzz/h, for the isotope's tabulated quadrupole moment Q (Stone, IAEA, INDC(NDS)-0833, 2021).", "Spin–orbit coupling is left out, which can move the gradients at and beside Au and In. In our tests it moved some heavy elements' by next to nothing, and Bi's in Bi₂Se₃ by over half."], "caution": "Some of these results are doubtful; see the notes after them.", "structure": {"cell": {"a": 4.546, "b": 10.613, "c": 7.164}, "sites": [["Ca", "4a", 0, 0.0851, 0], ["Au", "4a", 0, 0.2047, 0.4749], ["In", "4a", 0, 0.3804, 0.1792], ["Ga", "4a", 0, 0.357, 0.7839]], "relaxed_in": "r²SCAN", "starting_structure": "a calculated one from the Open Quantum Materials Database"}, "values": {"sites": {"Ca": {"Vzz_1e21_V_per_m2": 1.91, "asymmetry": 0.61, "isotope": "43Ca", "quadrupole_coupling_size_MHz": 1.88, "highest_NQR_line_MHz": 0.387}, "Au": {"Vzz_1e21_V_per_m2": -8.29, "asymmetry": 0.36, "Vzz_axis": "along a", "isotope": "197Au", "quadrupole_coupling_size_MHz": 110, "highest_NQR_line_MHz": 56.0}, "In": {"Vzz_1e21_V_per_m2": 3.64, "asymmetry": 0.84, "isotope": "115In", "quadrupole_coupling_size_MHz": 68.0, "highest_NQR_line_MHz": 10.6}, "Ga": {"Vzz_1e21_V_per_m2": 3.98, "asymmetry": 0.61, "isotope": "69Ga", "quadrupole_coupling_size_MHz": 16.5, "highest_NQR_line_MHz": 8.72}}}, "ground_state": {"method": "r²SCAN", "program": "dft", "energy_above_hull_meV_per_atom": 22, "magnetic_order": "none"}, "notes_on_the_results": {"notes": ["By Löwdin's projections in the DFT code, Au's d orbitals hold 9.57 electrons, and dxy + dx²−y² − (dxz + dyz)/2 − dz² is +0.01, with z along the axis of Vzz. These counts move charge from anions to cations, so they compare only between sites with like neighbours, and to about 0.03 electron. A positive imbalance makes Vzz more positive, but uneven p orbitals, which aren't counted, often outweigh it.", "The gradient at Au is less sure than the known error says. Those of linear gold(I) were 11 to 38% too small, and those of square-planar gold(III) up to 1.9 mm/s off, most of all where the measured one is near zero.", "At Ca, In and Ga, a coarser mesh of k-points may change the gradient by up to a quarter, or by 0.04 × 10²¹ V/m² where it is small.", "Where the asymmetry is near 1, Vzz's sign and axis say little.", "The remaining notes are on the crystal's structure and ground state.", "Another structure of this formula, one from OQMD in space group C2/m, lies 21 meV per atom below the crystal."]}, "run_times": {"this_property": ["r²SCAN single point with electric field gradients (8 atoms, 2,304 k-points): 2.1 min on 4 vCPUs (Intel Xeon).", "r²SCAN single point with electric field gradients on a coarser k-mesh as a check (8 atoms, 1,120 k-points): 96 s on 4 vCPUs (Intel Xeon).", "r²SCAN single point (8 atoms, 576 k-points): 57 s on 4 vCPUs (AMD EPYC).", "Together these used 19 vCPU-minutes."]}}